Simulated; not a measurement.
{"formula": "TlInBi", "space_group": "P-6m2", "property": "Bader charges", "method": {"name": "r²SCAN+rVV10, with Bader's analysis of the density", "program": "our DFT code", "known_error": "In our tests on over 100 crystals, our DFT code's and VASP's mean charges of an element differed by 0.01 e in the median, and by about 0.3 e at most, in perchlorates, where our DFT code's match a calculation with all the electrons."}, "notes": ["A Bader charge is not an oxidation state: in a salt it's usually smaller, and in an alloy it also counts how the atoms share the space.", "Our own script averages the atoms' charges, and gives any maximum of the density on a bond between two like atoms of a non-metal or metalloid to those atoms.", "Electrons between the atoms, as in an electride, count as an atom's unless the density has a maximum there.", "The values leave out spin–orbit coupling."], "caution": "The crystal's structure or ground state is in some doubt; see the notes after the results.", "values": {"mean_charges_e": {"Tl": 0.12, "In": 0.1, "Bi": -0.22}, "mean_basin_volumes_Å3": {"Tl": 28.1, "In": 27.3, "Bi": 32.4}}, "structure": {"cell": {"a": 5.558, "c": 3.283}, "sites": [["Tl", "1a", 0, 0, 0], ["In", "1d", "1/3", "2/3", 0.5], ["Bi", "1f", "2/3", "1/3", 0.5]], "relaxed_in": "r²SCAN+rVV10", "starting_structure": "a calculated one, made by putting other elements into a structure from the Materials Project or the Crystallography Open Database and relaxing it with the learned potential PET-OMat"}, "ground_state": {"method": "r²SCAN+rVV10", "program": "our DFT code", "energy_above_hull_meV_per_atom": 30, "magnetic_order": "none"}, "notes_on_the_results": {"notes": ["The remaining notes are on the crystal's structure and ground state.", "The crystal lies 30 meV per atom above another structure of this formula, one from Alexandria in space group Pnma."]}, "run_times": {"this_property": ["Our DFT code, r²SCAN+rVV10 single point with Bader charges (3 atoms, 2,880 k-points): 29 s on 4 vCPUs (Intel Xeon)."]}}